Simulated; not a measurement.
{"material": "Fm-3m ThN(111) on Pnma TiSi(001)", "family": "joints between two conductors", "design": {"substrate": "TiSi", "film": "ThN", "fit": 1}, "method": "One abrupt interface between two stoichiometric slabs in vacuum, at 0 K, with the film strained to the substrate. Indices are on the axes of each space group's standard setting. Each crystal was relaxed beforehand in r²SCAN+rVV10 in VASP. The learned potential PET-MAD ranked its faces and endings, and with D3 chose the arrangement, and but for magnetic metals and some other magnets set the film's thinning and inner displacements and each slab's far face, which DFT holds as they are. r²SCAN+rVV10 in our DFT code (PAW, 480 eV, dipole correction) relaxed up to 6 Å on each side of the interface, and the same atoms of each slab alone, for up to three pairs of endings. The values are those of the pair with the highest work of separation less the cost of its two cuts, which is the potential's less what the bare slabs gain in DFT.", "check_against_measurements": {"summary": "The works were compared with published values for 30 pairs. The 6 pairs of solid elements, whose values rest on estimated surface energies, were 0.27 J/m² off (root mean square), but the 24 of a metal on a carbide, nitride or boride, mostly measured as liquid drops and then raised by 28% (the median by which the solid metals' calculated surface energies exceed their liquids' measured surface tensions), were 1.3 J/m² too high on average, and their differences hardly beat predicting none (1.15 against 1.26 J/m²). The work functions of 41 faces, nearly all of elements, were 0.31 eV off, and 0.11 eV too low on average. Works between other compounds, and the distance, are unchecked. About a fifth of the library was added after this comparison: most of its magnets, ordered alloys and semimetals, every crystal of over 24 atoms, and those with Pr, Nd or a noble gas.", "properties": {"work of separation": {"bar": "missed, with an error in a change of 1.18 J/m², against a bar of 0.45 and 1.44 for predicting no change", "least_change_taken_as_resolved": "1.45 J/m²"}, "contact potential": {"bar": "missed, with an error in a change of 0.41 eV, against a bar of 0.30 and 0.82 for predicting no change", "least_change_taken_as_resolved": "0.45 eV"}}}, "warnings": ["Nothing tests how far the two crystals would react in time, or whether this interface could be grown. Other faces, endings or oxygen contents can give very different values."], "substrate": {"formula": "TiSi", "space_group": "Pnma", "lattice_lengths_A": [6.5, 3.627, 4.988], "face": "(001)", "cells_in_the_ending": 1, "outer_planes_before_relaxing": "TiSi, TiSi at 1.2 Å, TiSi at 2.5 Å", "on_the_relaxed_bare_face": "each element's outermost atom lies at a depth of 0.0 Å for Si and 0.1 Å for Ti", "bare_work_function_eV": 3.98}, "film": {"formula": "ThN", "space_group": "Fm-3m", "lattice_lengths_A": [5.16, 5.16, 5.16], "face": "(111)", "cells_in_the_ending": 1, "outer_planes_before_relaxing": "Th, N at 1.5 Å, Th at 3.0 Å", "on_the_relaxed_bare_face": "each element's outermost atom lies at a depth of 0.0 Å for Th and 1.3 Å for N", "note": "The lattice lengths are the unstrained crystal's, and the bare levels the strained film's.", "bare_work_function_eV": 3.72}, "fit": "2 cells of ThN(111) on 1 of TiSi(001), with [10-1] along [010], in 23.6 Å² and 36 atoms; the film is strained by +2.8% and −0.6% in the plane and −1.1% along its normal", "values": {"work_of_separation_J_per_m2": 3.1, "shortest_distance_across_A": 2.86, "contact_potential_eV": -0.25}, "standard_errors": {}, "definitions": {"work_of_separation_J_per_m2": "The energy to part the interface into two relaxed slabs, with the film still strained.", "shortest_distance_across_A": "The shortest distance between an atom of the substrate and one of the film.", "contact_potential_eV": "The film's work function less the substrate's, on the bare faces that join."}, "search": ["the learned potential PET-MAD, with D3's dispersion, relaxed 32 placings of 2 pairs of endings, and has a work of separation of 3.28 J/m² for this one", "TiSi ends, before relaxing and in one cell of its face, in TiSi, TiSi at 1.2 Å, TiSi at 2.5 Å", "ThN ends, before relaxing and in one cell of its face, in Th, N at 1.5 Å, Th at 3.0 Å"], "other_endings": ["in the same DFT with ThN ending in N, Th at 1.5 Å, N at 3.0 Å, which ranks 0.59 J/m² behind: contact potential +0.27 eV and work of separation 2.44 J/m², with a bare work function of 4.25 eV for ThN and N–Si nearest across (its joined cell's furthest atom, of N, moved 0.36 Å)"], "bonding": "shortest distance across 2.86 Å (Th–Ti, the film's atom first); contacts within 1.17 times their covalent radii and 0.7 Å of both atoms' shortest: Th–Ti 12.7 per nm² at 2.86–3.54 Å, Th–Si 17.0 per nm² at 3.01–3.19 Å", "structure": {"cell_A": [[3.627, 0.0, 0.0], [0.0, 6.5, 0.0], [0.0, 0.0, 36.0]], "symbols": "Ti Si Si Ti Ti Si Si Ti Ti Si Si Ti Ti Si Si Ti Ti Si Si Ti N Th N Th N Th N Th N Th N Th N Th N Th", "substrate_atoms": 20, "positions_from_the_learned_potential_A": [[0.9, 1.91, 6.67], [2.72, 0.22, 6.58], [2.72, 3.55, 7.5], [0.9, 5.38, 7.74], [2.72, 1.16, 9.02], [0.91, 2.98, 9.06], [0.91, 6.21, 10.13], [2.72, 4.4, 10.18], [0.91, 2.11, 11.47], [2.72, 0.29, 11.55], [2.72, 3.54, 12.6], [0.91, 5.34, 12.66], [2.72, 1.16, 13.95], [0.91, 2.96, 14.04], [0.91, 6.23, 15.04], [2.72, 4.38, 15.18], [0.91, 2.08, 16.46], [2.72, 0.29, 16.53], [2.73, 3.37, 17.69], [0.91, 5.22, 17.39], [2.72, 4.96, 29.42], [0.9, 3.84, 28.7], [0.92, 6.15, 26.82], [2.72, 5.04, 25.6], [0.92, 3.94, 24.17], [0.91, 6.15, 22.63], [2.73, 5.09, 21.3], [0.92, 3.9, 20.0], [0.9, 1.71, 29.42], [2.72, 0.59, 28.7], [2.73, 2.9, 26.82], [0.91, 1.79, 25.6], [2.73, 0.71, 24.16], [2.73, 2.84, 22.67], [0.91, 1.69, 21.22], [2.73, 0.71, 19.58]], "relaxed_positions_A": [[0.9, 1.91, 6.67], [2.72, 0.22, 6.58], [2.72, 3.55, 7.5], [0.9, 5.38, 7.74], [2.72, 1.16, 9.02], [0.91, 2.98, 9.06], [0.91, 6.21, 10.13], [2.72, 4.4, 10.18], [0.91, 2.11, 11.47], [2.72, 0.29, 11.55], [2.72, 3.54, 12.6], [0.91, 5.35, 12.67], [2.72, 1.14, 13.96], [0.91, 2.96, 14.05], [0.91, 6.21, 15.07], [2.72, 4.37, 15.2], [0.91, 2.08, 16.44], [2.72, 0.27, 16.59], [2.72, 3.34, 17.71], [0.91, 5.2, 17.45], [2.71, 5.02, 29.57], [0.9, 3.89, 28.84], [0.92, 6.2, 26.96], [2.72, 5.09, 25.74], [0.91, 4.03, 24.32], [0.91, 6.2, 22.74], [2.72, 5.17, 21.36], [0.91, 3.97, 20.03], [0.9, 1.77, 29.57], [2.71, 0.64, 28.84], [2.73, 2.95, 26.96], [0.91, 1.84, 25.74], [2.72, 0.74, 24.3], [2.72, 2.9, 22.78], [0.91, 1.67, 21.26], [2.72, 0.8, 19.64]], "largest_force_eV_per_A": 0.042}, "run_times": ["structure search with the learned potential PET-MAD and D3 (36 atoms): 75 s on 16 vCPUs (Intel Xeon).", "r²SCAN+rVV10 relaxation of a slab in our DFT code, 4 runs (16 to 36 atoms): 30 to 95 s each on 16 vCPUs (AMD EPYC).", "r²SCAN+rVV10 single point of a slab in our DFT code, 4 runs (16 to 36 atoms): 25 to 41 s each on 16 vCPUs (AMD EPYC, Intel Xeon).", "r²SCAN+rVV10 relaxation of a slab in our DFT code (36 atoms): 150 s on 16 vCPUs (AMD EPYC).", "r²SCAN+rVV10 single point of a slab in our DFT code (36 atoms): 162 s on 16 vCPUs (AMD EPYC)."]}